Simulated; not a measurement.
{"formula": "LaCu2", "space_group": "P6/mmm", "property": "electric field gradients and quadrupole couplings", "method": {"name": "r²SCAN", "program": "dft", "known_error": "In our tests on 74 crystals, 83 quadrupole couplings of various elements lay typically 10% from the measured ones, and within 25% four times in five, though small ones can be far off."}, "notes": ["The gradients are for atoms at rest. Vzz is the tensor's principal value of largest size. A coupling is the size of eQVzz/h, for the isotope's tabulated quadrupole moment Q (Stone, IAEA, INDC(NDS)-0833, 2021)."], "caution": "Some of these results are doubtful; see the notes after them.", "values": {"sites": {"La": {"Vzz_1e21_V_per_m2": -0.37, "asymmetry": 0.0, "isotope": "139La", "quadrupole_coupling_size_MHz": 1.83, "highest_NQR_line_MHz": 0.393}, "Cu": {"Vzz_1e21_V_per_m2": 5.97, "asymmetry": 0.0, "Vzz_axis": "along c", "isotope": "63Cu", "quadrupole_coupling_size_MHz": 31.8, "highest_NQR_line_MHz": 15.9}}}, "structure": {"cell": {"a": 4.297, "c": 3.872}, "sites": [["La", "1a", 0, 0, 0], ["Cu", "2d", "1/3", "2/3", 0.5]], "relaxed_in": "r²SCAN", "starting_structure": "a measured one from the Crystallography Open Database"}, "ground_state": {"method": "r²SCAN", "program": "dft", "energy_above_hull_meV_per_atom": 0, "magnetic_order": "none"}, "notes_on_the_results": {"notes": ["By Löwdin's projections, Cu's d orbitals hold 9.73 electrons, and dxy + dx²−y² − (dxz + dyz)/2 − dz² is 0.00, with z along the axis of Vzz. These counts move charge from anions to cations, so they compare only between sites with like neighbours, and to about 0.03 electron. A positive imbalance makes Vzz more positive, but uneven p orbitals, which aren't counted, often outweigh it.", "At La, a coarser mesh of k-points may change the gradient by up to a quarter, or by 0.04 × 10²¹ V/m² where it is small."]}, "run_times": {"this_property": ["r²SCAN single point with electric field gradients (3 atoms, 19,604 k-points): 18 s on 16 vCPUs (AMD EPYC).", "r²SCAN single point with electric field gradients (3 atoms, 7,581 k-points): 9 s on 4 vCPUs (AMD EPYC).", "r²SCAN single point (3 atoms, 4,352 k-points): 7 s on 4 vCPUs (AMD EPYC).", "Together these used 5.9 vCPU-minutes."]}}